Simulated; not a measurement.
{"formula": "PtBi", "space_group": "P6_3/mmc", "property": "dilute substitutional solute", "of": {"solute": "Ir"}, "method": {"name": "r²SCAN supercell, relaxed in a fixed cell and corrected for its strain", "program": "dft", "known_error": "In pure non-magnetic metals, plain r²SCAN missed 22 measured heats of solution by 0.13 eV on average and up to 0.5, 32 changes of volume by 0.6 Å³ and up to 3.8, with transition metals' the worst, and 18 bindings with a vacancy by 0.07 eV and up to 0.2, and all three heats at saturation were 0.3 to 0.7 eV too high; no compound was checked."}, "notes": ["One atom of Ir took the place of one of Pt or Bi in a supercell of 48 atoms that repeats every 10.4 Å, and the atoms were relaxed in the fixed cell. Each of two unlike sites was calculated.", "The values leave out spin–orbit coupling."], "caution": "The crystal's structure or ground state is in some doubt; see the notes after the results.", "structure": {"cell": {"a": 4.381, "c": 5.539}, "sites": [["Pt", "2a", 0, 0, 0], ["Bi", "2c", "1/3", "2/3", 0.25]], "relaxed_in": "r²SCAN", "starting_structure": "a measured one from the Crystallography Open Database"}, "values": {"replaces": "Pt", "heat_of_solution_from_its_element_eV": 0.53, "chemical_potential_of_the_replaced_atom_for_that_heat_from_its_element_eV": -0.28, "heat_of_solution_at_saturation_eV": 0.53, "change_of_volume_Å3_per_solute_atom": -2.5}, "ground_state": {"method": "r²SCAN", "program": "dft", "energy_above_hull_meV_per_atom": 0, "magnetic_order": "none"}, "notes_on_the_results": {"notes": ["Its heat of solution on Pt is 0.53 eV, counted from fcc Ir (space group Fm-3m). That is for the growth of the host that favours the solute most, with a chemical potential, counted from the element at 0 K, of −0.28 eV for Pt, in equilibrium with solid PtBi₂ from the Materials Project. The heat would be 1.86 eV on Bi, in the growth that favours each. So those differences needn't be site preferences. The Ir prefers the site of Pt to that of Bi by 1.61 eV where the host is grown poorest in Pt, and the site of Pt to that of Bi by 1.05 eV where it is poorest in Bi. None of the compounds of Ir that were calculated would form first in that growth, so the heat at saturation is the same. The higher the heat at saturation, the less dissolves.", "With the Ir on Pt, relaxing moves the nearest atoms: 2 Pt by 0.02 Å outwards; 6 Bi by 0.05 Å inwards. The Ir stays on the site, and as nearest neighbours has 2 Pt at 2.78 Å and 6 Bi at 2.84 Å. By the cell's stress and the host's bulk modulus, each atom of Ir would shrink the crystal by 2.5 Å³, or 11% of a mean atom's volume. The Ir has next to no moment.", "On Bi the Ir would change the volume by −12.9 Å³, and has 6 Pt at 2.71 Å.", "No site between the atoms was calculated. Each cell was relaxed again after the Ir had been pushed 0.3 Å off its place, so that no symmetry could hold it. That gained no more than 0.02 eV. A lower form may still have been missed. Zero-point motion and the entropy of vibrations are left out.", "The remaining notes are on the crystal's structure and ground state.", "Learned potentials relaxed some other structures of this formula and put them higher, and DFT didn't calculate them, so one may still be lower."]}, "run_times": {"this_property": ["Choice of a supercell: 4 s on 16 vCPUs (AMD EPYC).", "r²SCAN single point, 3 runs (4 atoms, 1,536 k-points): 11 to 13 s each on 4 vCPUs, summing to 36 s.", "r²SCAN single point, 4 runs (48 atoms): from 48 s (3×3×3 k-mesh, spin-polarised) to 97 s (128 k-points) on 16 vCPUs (AMD EPYC), summing to 5.0 min.", "r²SCAN relaxation in a fixed cell, 6 runs (48 atoms, 3×3×3 k-mesh): from 28 s (4 steps) to 1.9 min (5 steps) on 16 vCPUs (AMD EPYC), summing to 6.7 min.", "Together these used 3.2 vCPU-hours.", "Its runs, timed or not, include those on the perfect crystal, but not any shared ones behind its elements' energies and its competing phases."]}}